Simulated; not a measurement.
{"formula": "Y2Ni6Ga", "space_group": "C2/m", "property": "Bader charges", "method": {"name": "r²SCAN, with Bader's analysis of the density", "program": "our DFT code", "known_error": "In our tests on over 100 crystals, our DFT code's and VASP's mean charges of an element differed by 0.01 e in the median, and by about 0.3 e at most, in perchlorates, where our DFT code's match a calculation with all the electrons."}, "notes": ["A Bader charge is not an oxidation state: in a salt it's usually smaller, and in an alloy it also counts how the atoms share the space.", "Our own script averages the atoms' charges, and gives any maximum of the density on a bond between two like atoms of a non-metal or metalloid to those atoms.", "Electrons between the atoms, as in an electride, count as an atom's unless the density has a maximum there."], "values": {"mean_charges_e": {"Y": 1.62, "Ni": -0.52, "Ga": -0.14}, "mean_basin_volumes_Å3": {"Y": 14.3, "Ni": 14.4, "Ga": 14.9}}, "structure": {"cell": {"a": 8.915, "b": 5.21, "c": 5.756, "beta": 103.62}, "sites": [["Y", "4i", 0.3573, 0, 0.1625], ["Ni", "4i", 0.1166, 0, 0.6672], ["Ni", "8j", 0.138, 0.2627, 0.3336], ["Ga", "2a", 0, 0, 0]], "relaxed_in": "r²SCAN", "starting_structure": "a calculated one from the Alexandria database"}, "ground_state": {"method": "r²SCAN", "program": "our DFT code", "energy_above_hull_meV_per_atom": 59, "magnetic_order": "none"}, "run_times": {"this_property": ["Our DFT code, r²SCAN single point with Bader charges (9 atoms, 756 k-points): 21 s on 16 vCPUs (AMD EPYC)."]}}